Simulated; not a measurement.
{"formula": "Ti5TaCo4", "space_group": "P4/mmm", "property": "phonon-limited electrical resistivity", "method": {"name": "An attempt at harmonic phonons and their coupling to each spin's electrons by linear response in PBEsol, without spin–orbit coupling, and then at the Boltzmann equation with the spins held as they came out, whose result our own script scales to the converged plasma energies", "program": "dft"}, "notes": ["Its metals are perfectly ordered here, and a real alloy of them may not be. The resistivity is the ordered model's. Scattering by disorder is left out, and can far outweigh the phonons', so the disordered alloy's may be many times higher.", "Magnons and disorder of the spins are left out. They add to the resistivity and mix the two spins' currents, the more so the nearer the ordering temperature is, which isn't calculated here. Spin–orbit coupling, which mixes the spins, is left out too, and may matter with Ta.", "These numbers are for spins that are held in order, which can itself make directions differ. If the real crystal orders only below 300 K, or not at all, then at 300 K its current isn't polarised, and any disordered moments may scatter more than the phonons do.", "It's in PBEsol since we don't run r²SCAN's linear response on magnets.", "The remaining notes are on the crystal's structure and ground state.", "r²SCAN puts the magnetic metals Cr, Fe and Co too low in energy beside many of their compounds, so one that has been made can seem unstable, most of all where that element is among its competing phases.", "r²SCAN can give a metal moments that are too large, or that the real one lacks, and can choose the wrong order."], "caution": "Some of these results are doubtful; see the notes after them.", "structure": {"cell": {"a": 2.986, "c": 15.916}, "sites": [["Ti", "1a", 0, 0, 0], ["Ti", "2g", 0, 0, 0.1879], ["Ti", "2g", 0, 0, 0.3766], ["Ta", "1d", 0.5, 0.5, 0.5], ["Co", "2h", 0.5, 0.5, 0.0937], ["Co", "2h", 0.5, 0.5, 0.282]], "relaxed_in": "r²SCAN", "starting_structure": "a calculated one from the Alexandria database"}, "values": {"resistivity_300K_microohm_cm": null}, "ground_state": {"method": "r²SCAN", "program": "dft", "energy_above_hull_meV_per_atom": 17, "magnetic_order": "ferromagnetic", "kind_of_order_is_decided_in_this_method": false}, "notes_on_the_results": {"notes": ["No value is given. PBEsol loses or turns 61% of its moments, so the response would be of another state than the ground state's. Either state may be the real one.", "The run's numbers follow all the same. They may be far off.", "The DFT code relaxed the crystal again in PBEsol, starting from the ground state's magnetic order, where its volume is 4.5% smaller. The moments within its atoms' spheres are 66% below the ground state's, and its net moment is 1.95 μB per formula unit, against the ground state's 3.33. Linear response gave its harmonic phonons and their coupling to each spin's electrons, on a mesh that stands for a supercell 12 Å wide.", "With the spins held as they came out, the Boltzmann equation gives a perfect crystal 54.6 μΩ cm from phonons at 300 K, as the inverse of its mean conductivity. It is 45.3 in the plane of a and b, and 93.0 along c. The mean free path, weighted by the current, is 2.55 nm. That is so short that a real crystal's resistivity would begin to saturate.", "Carriers, in PBEsol: those of the majority spin have a plasma energy of 2.85 eV and 0.52 states per eV per atom, with λ = 0.65 and λ_tr = 0.67. Those of the minority have a plasma energy of 2.17 eV and 0.37 states per eV per atom, with λ = 0.49 and λ_tr = 0.53. λ_tr counts each collision by how much it turns the current.", "By Ziman's formula, each spin's conductivity goes as its plasma energy squared over λ_tr. If only phonons scatter, and no collision flips a spin, the current's spin polarisation is then +16%.", "By Drude's formula, the resistivity is scaled from the plasma energies on the Fermi surface's mesh to the converged ones. On half as many points along each axis of that mesh, it differs by up to 5%. For a spin that carries much of the current, the density of states on the mesh for the Fermi surface is 4% below the converged one, so λ is probably about as much too low. The phonons' own mesh wasn't refined. At q = (0, 0, 0.5), q = (0.5, 0, 0.5) and q = (0.5, 0.5, 0.5) in the reciprocal axes of the cell that is given, where a distortion would double the primitive cell, the phonons are merely interpolated, so an instability there could be missed.", "The remaining notes are on the crystal's structure and ground state.", "The magnetic order is undecided, since the lowest states are too close to rank with confidence."], "on_the_method": {"known_error": "It leaves out magnons and disorder of the spins, and in our tests it gave 0.24 to 0.79 times the measured resistivities of seven magnets that are ordered at 300 K, and Fe's current a polarisation of 21%, against 77% measured in a film (arXiv:2412.20531). Those runs had passed the checks that this one failed."}}, "run_times": {"this_property": ["PBEsol single point, 2 runs (10 atoms, spin-polarised): 19 s (64 k-points) and 47 s (676 k-points) on 4 vCPUs (Intel Xeon).", "PBEsol relaxation (10 atoms, 324 k-points, spin-polarised, 6 steps): 11 s on 16 vCPUs (AMD EPYC).", "PBEsol DFPT electron–phonon coupling with its ground state and Boltzmann resistivity (10 atoms, 432 k-points, 16-point q-mesh, 8,192-point fine k- and q-mesh, spin-polarised): 57 min on 60 vCPUs (Intel Xeon).", "Together these used 57 vCPU-hours."]}}